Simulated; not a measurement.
{"material": "amorphous Ga₃₈In₃₄Zn₂₈ oxide", "nominal_atomic_percent": {"Ga": 16.1, "In": 14.41, "O": 57.63, "Zn": 11.86}, "how_its_cells_were_made": "The learned potential PET-MAD-S 1.6 cooled 6 melts of about 98 atoms (starting temperature 3100 to 3600 K) at 69 to 80 K/ps, with its pressure corrected to DFT's, to 45% of their starting temperature, and then to 300 K in a few ps. VASP, in r²SCAN+rVV10 without spin, then relaxed each glass's atoms and volume at 0 K. Springs kept the hot anions from pairing. So fast a quench leaves more disorder than a real glass has, and the composition may really crystallise or unmix.", "cell": "Number 5 of 6. One cell's values scatter about the glass's.", "atoms_in_the_cell": {"Ga": 16, "In": 14, "O": 57, "Zn": 12}, "structure": {"method": "A learned potential's quench, last relaxed in r²SCAN+rVV10 by our DFT code.", "cubic_cell_side_angstrom": 10.928, "positions_angstrom": {"Ga": [[9.38, 7.09, 10.46], [9.49, 6.13, 2.58], [6.58, 10.45, 1.57], [8.01, 10.56, 10.07], [0.29, 10.45, 6.6], [6.96, 10.19, 4.61], [6.02, 3.45, 9.33], [7.05, 2.28, 0.85], [7.31, 6.14, 8.71], [7.13, 7.05, 4.72], [0.05, 9.4, 9.79], [1.58, 7.19, 2.73], [0.18, 2.52, 7.2], [4.43, 3.78, 3.39], [7.71, 3.6, 3.58], [3.68, 3.99, 0.51]], "In": [[2.47, 6.85, 10.32], [2.99, 3.84, 8.3], [9.84, 1.21, 1.43], [5.68, 4.77, 6.09], [8.38, 8.77, 7.61], [2.91, 9.68, 8.22], [10.86, 5.7, 8.42], [1.95, 4.62, 5.11], [5.13, 8.4, 6.99], [10.74, 7.42, 5.28], [9.55, 9.1, 2.67], [9.19, 1.24, 4.81], [6.5, 5.75, 1.27], [1.53, 1.38, 10.34]], "O": [[6.03, 3.68, 4.32], [6.41, 6.94, 3.06], [0.32, 10.69, 0.21], [5.16, 4.05, 1.65], [7.52, 6.51, 10.52], [1.84, 7.96, 1.04], [6.29, 9.9, 10.7], [1.95, 5.54, 8.68], [3.02, 10.69, 10.2], [0.9, 10.27, 8.37], [3.49, 5.24, 3.85], [10.69, 1.23, 3.29], [3.22, 8.15, 3.34], [7.61, 5.64, 5.81], [6.52, 7.78, 8.39], [3.06, 2.29, 0.45], [9.39, 7.5, 1.34], [3.26, 2.39, 3.5], [1.6, 6.62, 4.67], [10.15, 1.02, 6.7], [7.02, 8.7, 5.77], [8.39, 1.41, 10.64], [10.87, 2.69, 0.26], [7.81, 10.65, 8.24], [7.99, 2.15, 2.43], [4.42, 4.28, 9.75], [3.16, 8.64, 6.36], [9.0, 6.77, 8.31], [2.32, 5.16, 0.64], [5.64, 1.11, 1.15], [8.44, 10.37, 1.36], [4.89, 10.33, 7.89], [10.08, 5.25, 10.42], [1.56, 10.86, 5.39], [3.76, 8.0, 9.18], [10.81, 5.59, 6.32], [5.92, 9.78, 3.12], [8.74, 10.24, 4.17], [6.62, 4.6, 8.03], [8.9, 3.26, 4.9], [1.02, 2.91, 5.6], [9.02, 7.25, 4.03], [5.66, 1.78, 8.84], [10.19, 8.92, 6.56], [9.89, 3.66, 8.04], [0.32, 5.65, 2.5], [2.54, 10.86, 2.5], [0.47, 8.62, 3.48], [5.24, 6.76, 5.66], [1.58, 2.31, 8.46], [4.93, 7.1, 0.73], [8.18, 4.89, 2.34], [3.71, 4.16, 6.45], [7.22, 3.75, 10.7], [7.0, 0.83, 5.53], [9.15, 9.06, 9.81], [0.36, 7.59, 9.72]], "Zn": [[0.5, 4.55, 0.83], [5.51, 8.12, 10.14], [2.19, 9.81, 0.99], [6.36, 0.68, 7.34], [4.88, 7.97, 2.49], [3.78, 1.26, 1.99], [1.56, 1.5, 4.09], [3.48, 7.11, 4.98], [4.89, 0.29, 9.87], [9.32, 3.38, 10.0], [9.14, 4.58, 6.27], [2.27, 9.69, 4.07]]}}, "density": {"method": "The volume that VASP's r²SCAN+rVV10 gave after the learned potential's quench.", "known_error": "It was 4% from the measured density (root mean square) in 45 oxide glasses and dense films.", "g_per_cm3": 5.62}, "thermal_conductivity": {"method": "Calculated by the harmonic theory of Allen and Feldman, in r²SCAN+rVV10 without spin, by our plane-wave PAW DFT code. That relaxed the cell's atoms again at its volume, to 0.003 eV/Å, and found its force constants by perturbation theory, at 500 eV and Γ. They were interpolated to 4×4×4 wavevectors, with the long-ranged forces of the Born charges. A mode's diffusivity sums its couplings to the others by the heat flux, and we gave that sum's delta function a Gaussian's standard deviation of 0.96 meV, which is four spacings of the lower half of the modes. The modes have Bose–Einstein statistics, and the structure is frozen at every temperature. Anharmonicity, the long free paths of sound waves, any electrons' heat and a film's interfaces are left out.", "known_error": "It usually reads low, and it failed its check on films. For about 55 bulk oxide glasses at room temperature, it gave a median 0.8 of the measured value, and 0.65 to 1.1 for eight in ten. About a quarter of those were measured as diffusivities, which we multiplied by our own heat capacities. For 19 oxide and nitride films the median was 0.8 too, but that range was 0.5 to 1.6, and it predicted the changes between one laboratory's films no better than assuming none. In–Zn and In–Ga–Zn oxides read 0.45 to 0.75, and no oxide of Hf or Zr could be checked. Other temperatures are nearly unchecked, and the cold values can be much lower still, as Si₃N₄'s was at 100 K.", "cautions": ["Some of these results are doubtful; see the notes after them."], "at_300_k_w_per_m_k": 0.721, "along_x_y_and_z_at_300_k_w_per_m_k": [0.72, 0.692, 0.749], "by_temperature_w_per_m_k": {"100 K": 0.428, "150 K": 0.549, "200 K": 0.629, "250 K": 0.683, "300 K": 0.721, "400 K": 0.766, "500 K": 0.791, "600 K": 0.805}, "notes_on_the_results": {"cautions": ["In this cell, some interpolated modes away from Γ are imaginary, and are left out."]}}, "dielectric_response": {"method": "Perturbation theory in r²SCAN+rVV10 by our DFT code, on a shifted 2×2×2 mesh, with the ions' part from the harmonic modes at Γ. One soft mode can dominate that part in a cell.", "known_error": "These weren't themselves checked against measurements. In 356 oxide cells both constants were a median 2% above those of a method in VASP, whose static constant erred by about 25% against measured oxides. That one was 1.6 to 1.8 times too high for five of nine films with much La or Zr, and only 0.4 to 0.6 of the four highest measured constants, those of Nb₂O₅, SrTa₂O₆, LaLuO₃ and a bismuth borate.", "electronic_dielectric_constant": 3.97, "static_dielectric_constant": 14.3, "mean_born_charges_e": {"Ga": 2.85, "In": 3.13, "O": -2.02, "Zn": 2.15}}, "run_times": ["r²SCAN+rVV10 relaxation, perturbation theory with a field and Allen–Feldman sums in our DFT code (99 atoms): 672 s on 16 vCPUs (AMD EPYC)."]}